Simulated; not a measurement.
{"step": "CH2CNC* → CH2C* + CN*", "face": "Co(0001)", "about": "Part of a network of reactions for the thermal atomic layer deposition of Co on itself. The slab was cut from the crystal at rev-vdW-DF2's lattice (a = 2.478, c = 4.003 Å), and is 6.0 Å thick, with its lowest 50% of atoms held. It's a magnet in rev-vdW-DF2, with up to 1.7 μB on an atom, and the learned potentials that proposed its structures take no spin. In rev-vdW-DF2's tests of this slab with Cl, CO and an adatom, a finer k-mesh than the energies' moved an energy of adsorption by up to 0.02 eV (1.2%), a wider cell (where the site was the same) by 0.01 eV (0.7%), and more held layers by 0.02 eV (0.9%), where the percentages are of those energies' mean size. r²SCAN+rVV10 makes the clean slab a stronger magnet than rev-vdW-DF2 does (1.80 μB an atom against 1.67), and can stand apart on it: counted from CH₄ and H₂, it puts a C atom 0.67 eV higher, against at most 0.13 on the pure metals without spin.", "method": "Plane-wave PAW DFT in our DFT code. rev-vdW-DF2 made the structures and vibrations, from starts that learned potentials proposed, and r²SCAN+rVV10, optB88-vdW and RPBE are single points on those structures. optB88-vdW is close kin to rev-vdW-DF2, so their agreement shows little, and RPBE has no dispersion, so it binds large fragments too weakly. A star marks what is adsorbed. Each fragment is alone in its cell on a clean face, where a film that grows is crowded and rough. Energies are electronic, with no zero-point energy unless they say so. The slab is Co64, with its lowest 32 atoms held, in a cell of 0.85 nm² by 22.5 Å, with a dipole correction. Its k-mesh is 2×2 shifted for structures and 3×3 shifted for energies, which are extrapolated from a Gaussian smearing of 0.2 eV. Each energy had a search for lower electronic states. rev-vdW-DF2's also tested for a magnet, and the other methods have spin only where it found one. Wavenumbers are with the slab held still, so by the reduced mass the stretch of a bond to one of its atoms is too low, by up to about half where that atom is much the lighter. Reactants and products are each at their lowest found, and apart, from runs that aren't among those timed here. Atoms count as bonded within 1.22 times the sum of their covalent radii plus 0.1 Å, and hollows of different stacking aren't told apart.", "search": "The learned potential PET-MAD began 18 scans and 40 guesses with the bonds half made, and refined the lowest, which it also tried at 24 other places. Another learned potential climbed from 32 copies of the lowest tops. DFT tried 3 of the lowest paths, and a lower one may exist. Moves between sites and conformers are taken to be faster than the step. One calculator jumped between all these structures, which is the likely cause of any warning on its trajectory's energy.", "known_errors": ["Against 15 barriers of small molecules on Ru, Rh, Ir and NiAl, derived from measurements (three are those of functionals that match molecular beams, one of them RPBE), the mean absolute error was 0.41 eV (46% of the mean size) in rev-vdW-DF2, 0.50 (55%) in r²SCAN+rVV10, 0.35 (39%) in optB88-vdW and 0.16 (18%) in RPBE. On average rev-vdW-DF2 put the 7 from the gas 0.56 eV (77%) too low, the 5 splittings on the surface 0.29 eV (31%) too low and the 3 recombinations 0.28 eV (22%) too high. In rev-vdW-DF2, 29 differences between them of over 0.2 eV (0.87 on average) were 58% off, and 86% had the right sign. So rev-vdW-DF2 missed our pass mark (0.2 eV and 25%, with differences under 50% off and 85% right in sign). RPBE met it. Trends between faces are barely tested. No measured case had a halogen, a precursor or a large ligand, or was on Mo or a silicide.", "A random 162 steps were searched again on PET-MAD alone, about three times as hard and from another seed. In rev-vdW-DF2 its top was over 0.1 eV lower (about 14% of a typical barrier) in 24, and that much higher in 11. Only 10 of the lower ones were converged saddles that lead to the products, and those were at most 0.5 eV lower.", "As a test of the program alone, VASP made r²SCAN+rVV10 single points on the same structures for 1099 steps of smaller fragments without spin. Its barriers differed from our DFT code's by a mean 0.004 eV (0.6% of their mean size), and by at most 0.03."], "outcome": "The top is a saddle that was converged on DFT's forces, with a negative curvature along its mode. DFT relaxations from its two sides gave the structures before and after it. Those could stop at 0.05 eV/Å, so either may be a shelf and no true minimum.", "top_above_the_reactants_eV": {"rev-vdW-DF2": 0.32, "r²SCAN+rVV10": 0.19, "optB88-vdW": 0.3, "RPBE": 0.27, "range": "0.13 eV, 48% of their mean size (0.13 eV without RPBE)"}, "reaction_energy_eV": {"rev-vdW-DF2": -0.82, "r²SCAN+rVV10": -1.02, "optB88-vdW": -0.85, "RPBE": -0.83, "range": "0.20 eV, 23% of their mean size (0.20 eV without RPBE)", "signs": "agree"}, "rates": {"about": "By transition-state theory, at kT/h over the highest in free energy of the top and the two sides, with no tunnelling, diffusion or count of equivalent paths. Where two fragments meet, a constant is per site, and is to be multiplied by both coverages. The adsorbate's atoms vibrate harmonically on a rigid slab, with imaginary modes and those under 50 cm⁻¹ raised to that, which understates the entropy of what is loosely bound.", "°C": [200, 300, 400], "forward": {"rev-vdW-DF2_zero_point_change_to_the_top_eV": -0.05, "rev-vdW-DF2_prefactor_over_the_top_at_300_°C_per_s": "2.5e+13", "log10_rate_constant_per_s": {"rev-vdW-DF2": [10.4, 11.0, 11.4], "r²SCAN+rVV10": [11.8, 12.2, 12.4], "optB88-vdW": [10.6, 11.2, 11.6], "RPBE": [11.0, 11.5, 11.8], "range": [1.4, 1.2, 1.0], "range_without_RPBE": [1.4, 1.2, 1.0]}}, "backward": {"rev-vdW-DF2_zero_point_change_to_the_top_eV": -0.03, "rev-vdW-DF2_prefactor_over_the_top_at_300_°C_per_s": "1.1e+13", "log10_rate_constant_per_s": {"rev-vdW-DF2": [1.1, 3.2, 4.7], "r²SCAN+rVV10": [0.4, 2.6, 4.2], "optB88-vdW": [1.0, 3.1, 4.6], "RPBE": [1.5, 3.6, 5.0], "range": [1.1, 1.0, 0.8], "range_without_RPBE": [0.7, 0.6, 0.5]}}}, "in_rev-vdW-DF2": {"apart": {"CH2CNC*": "C to 3 Co (×2); N to 1 Co; C to 1 Co", "CH2C*": "C to 3 Co; C to 1 Co", "CN*": "C to 3 Co; N to 3 Co"}, "along_the_path": {"before": {"eV_against_the_top_on_the_structures_mesh": -0.34, "parting_N2–C3_Å": 1.41, "bonded": "C to 3 Co (×2); N to 1 Co; C to 1 Co"}, "top": {"eV_against_the_top_on_the_structures_mesh": 0.0, "parting_N2–C3_Å": 1.78, "bonded": "C to 3 Co (×2); N to 1 Co; C to 1 Co"}, "after": {"eV_against_the_top_on_the_structures_mesh": -1.07, "parting_N2–C3_Å": 4.27, "bonded": "C to 3 Co (×2); N to 3 Co; C to 1 Co"}}, "at_the_top": {"bonds_to_the_slab_Å": {"C1–Co(s)": [1.83, 2.01, 2.16], "N2–Co(s)": [2.21], "C3–Co(s)": [1.86, 2.02, 2.04], "C4–Co(s)": [2.09]}, "own_bonds_Å": {"C1–N2": 1.24, "N2–C3": 1.78, "C3–C4": 1.41, "C4–H5": 1.09, "C4–H6": 1.1}, "bader_charge_e": -1.02, "bader_charges_e": {"C1": 0.3, "N2": -1.02, "C3": -0.29, "C4": -0.12, "H5": 0.05, "H6": 0.05}, "work_function_eV": {"clean": 5.21, "with_it": 5.13}, "d_band_centre_of_the_bonded_atoms_when_clean_eV": -1.39, "moment_of_the_cell_μB": {"clean": 106.89, "with_it": 104.4}, "largest_move_of_a_slab_atom_Å": 0.1, "wavenumbers_cm-1": "400i 117 171 190 244 297 356 403 434 485 600 857 951 1228 1401 1581 2990 3064", "structure_Å": "C1 0.00 0.00 1.37; N2 -0.62 0.78 2.11; C3 -1.66 2.03 1.37; C4 -1.68 3.22 2.13; H5 -2.63 3.63 2.47; H6 -0.83 3.45 2.78; Co(s) 1.01 -0.77 0.06; Co(s) -0.24 1.48 0.04; Co(s) -1.51 -0.77 0.03; Co(s) -1.48 3.59 0.08; Co(s) -2.80 1.39 0.04"}}, "run_times": ["a search for a fragment's poses with the learned potential PET-MAD (70 atoms): 541 s on 16 vCPUs (Intel Xeon).", "a search for a step's saddles with the learned potential PET-MAD (70 atoms): 824 s on 16 vCPUs (Intel Xeon).", "rev-vdW-DF2 search for a saddle and its ends in our DFT code, with the learned potential PET-MAD choosing the steps, 2 runs (70 atoms): 727 to 2,203 s each on 16 vCPUs (AMD EPYC, Intel Xeon).", "rev-vdW-DF2 relaxation of a slab in our DFT code (64 atoms): 82 s on 16 vCPUs (Intel Xeon).", "rev-vdW-DF2 single point on a slab in our DFT code, with a search for lower electronic states, 3 runs (64 to 70 atoms): 138 to 503 s each on 16 vCPUs (Intel Xeon).", "r²SCAN+rVV10 single point on a slab in our DFT code, with a search for lower electronic states, 2 runs (64 to 70 atoms): 241 to 1,087 s each on 16 vCPUs (AMD EPYC, Intel Xeon).", "optB88-vdW single point on a slab in our DFT code, with a search for lower electronic states, 2 runs (64 to 70 atoms): 277 to 436 s each on 16 vCPUs (Intel Xeon).", "RPBE single point on a slab in our DFT code, with a search for lower electronic states, 2 runs (64 to 70 atoms): 124 to 298 s each on 16 vCPUs (AMD EPYC, Intel Xeon).", "searches for saddles and their ends with a learned potential, and not DFT (70 atoms): 12 s on one shared H100.", "rev-vdW-DF2 force constants of an adsorbate by finite differences in our DFT code (70 atoms): 941 s on 16 vCPUs (AMD EPYC)."]}